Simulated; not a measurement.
{"formula": "EuC10", "space_group": "Im-3", "property": "optical response and colour of a metal", "method": {"name": "r²SCAN", "program": "dft", "known_error": "In our tests on 21 metals, its reflectance near 633 nm missed the measured one by 4 percentage points in the median, but by 19 to 28 in copper, TiN and AuAl₂, and in an earlier test by 38 in VN."}, "notes": ["The spectrum is that of independent particles, without local fields or spin–orbit coupling. The free electrons' damping isn't calculated, but taken as 0.1 eV. The transitions between bands are smeared by 0.1 eV, and their lifetimes, which would smooth peaks and dips, are left out.", "A reflectance is a flat surface's at normal incidence, and the colour is that of its mirror reflection in daylight. They and ε are means over polarisations. The film is free-standing and has that mean ε, and the sunlight is AM1.5G. The sphere is far smaller than the wavelength, and a value for a range is a mean over photon energy. The dip is the lowest clear local minimum from 390 to 750 nm, and its place is only rough.", "These are the figures of the magnetic order that is given, and can change much with that order. The plasma energy and colour can be far off if the moments are false. r²SCAN misplaces the f levels of Eu, so the transitions from or to them are unreliable.", "The remaining notes are on the crystal's structure and ground state.", "r²SCAN puts Eu's filled 4f levels too high, which narrows the gap of a compound of divalent Eu or closes it, and its volume can be 5% too small.", "r²SCAN can choose the wrong magnetic order in a metal."], "caution": "Some of these results are doubtful; see the notes after them.", "structure": {"cell": {"a": 10.919}, "sites": [["Eu", "12e", 0.2288, 0, 0.5], ["C", "24g", 0, 0.0661, 0.321], ["C", "48h", 0.0652, 0.2366, 0.2122], ["C", "48h", 0.1068, 0.1316, 0.2801]], "relaxed_in": "r²SCAN", "starting_structure": "a measured one from the Crystallography Open Database"}, "values": {"unscreened_plasma_energy_of_free_electrons_eV": null, "lowest_plasmon_eV": null, "interband_onset_eV": null, "reflectance_percent": {"450 nm": 38, "550 nm": 45, "633 nm": 48, "650 nm": 49}, "permittivity_at_633_nm": {"ε1": 1.1, "ε2": 15}, "dip_in_reflectance": {"wavelength_nm": 390, "reflectance_percent": 26}, "interband_ε2": {"0.5 eV": 3.2, "0.75 eV": 5.2, "1 eV": 11, "1.25 eV": 16, "1.5 eV": 20, "2 eV": 14, "3 eV": 5.5, "5 eV": 3.3}, "colour_CIELAB": {"L*": 73, "a*": 0, "b*": 9, "C*": 9}, "sunlight_absorbed_by_an_opaque_piece_percent": 56, "daylight_through_a_10_nm_film_percent": 36, "absorption_of_a_small_sphere_in_water_um2_per_um3": {"400 to 700 nm": 24, "700 to 1350 nm": 3.9}, "mean_interband_ε2_from_800_to_2500_nm": 11}, "ground_state": {"method": "r²SCAN", "program": "dft", "energy_above_hull_meV_per_atom": 255, "magnetic_order": "ferromagnetic", "kind_of_order_is_decided_in_this_method": false}, "notes_on_the_results": {"notes": ["In this method it is a semimetal, whose few free carriers depend on how the Fermi level is smeared. Their plasma energy comes out about 0.9 eV, which is too rough to count as a value, and the plasmon gets none either.", "Up to 8 eV, the mean ε₂ of the transitions between bands has local peaks of 22 at 1.6 eV and 7.7 at 3.6 eV. It is already over 1 at 0.3 eV, the lowest energy that is looked at, so no onset is given.", "Between 0.5 and 5 eV, a small sphere of it in water absorbs with its most prominent peak at 4.84 eV, where its cross-section for each volume is 68 μm² per μm³ and ε is 0.26 + 3.7i. The sphere's plasmon needs ε₁ near −3.5 and a small ε₂.", "The remaining notes are on the crystal's structure and ground state.", "The magnetic order is undecided, since the lowest states are too close to rank with confidence."]}, "run_times": {"this_property": ["r²SCAN single point with independent-particle optics (66 atoms, 6×6×6 k-mesh, 483 bands, k·p interpolation between the k-points, spin-polarised): 4.5 min on 16 vCPUs (Intel Xeon)."]}}